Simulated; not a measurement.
{"formula": "Ba2Zn2SnSi", "space_group": "P-6m2", "property": "orbital make-up of the electronic states", "method": {"name": "r²SCAN, with Löwdin's projections of the states", "program": "our DFT code", "known_error": "In our tests on 61 crystals, our DFT code and VASP agreed within 0.05 eV on a centre and 1 point on a share nine times in ten, but another choice of orbitals often changes a share by 10 to 60% of itself, and typically moves a centre by 0.1 eV, or by 0.3 for an early metal's d and 0.7 for a metal's p."}, "notes": ["Our DFT code projects the states on free atoms' orbitals, made orthogonal by Löwdin's method, and our own script averages over energy, so counts and shares are approximate.", "A shell's centre is the mean energy of the middle 80% of its filled states, over all its element's atoms, and its marks are the means around their 10% and 90% points. Its count includes its share of the bonds, so a formally empty shell has one too.", "In our tests against measurement (in arXiv:1505.05245 and arXiv:2007.11150), r²SCAN put the d states of Zn and Cd 1.6 to 3.2 eV too high.", "Energies are from the Fermi level, and states are counted down to −17 eV. A shell may have gaps between its marks, so its centre is a mean and needn't be a level. Weight in a distant band can pull a mark far out, and the centre too.", "Densities of states are of both spins, and are converged to about 5%, except beside narrow peaks and in dips. Those at the Fermi level are averaged over about 0.1 eV, so beside a steep edge they take in its tail.", "The rest of the states lies in shells that aren't named, such as most elements' outer s, or in no orbital, as between the atoms. Most metals' empty p shells aren't projected on, so their neighbours' counts and shares take in part of that weight.", "The empty d shell of Ba is projected on for the shares, and not for the counts.", "The d shell of Ba is wide enough to take in part of the neighbours' states, so its weight at the Fermi level can be too high.", "These states are calculated without spin–orbit coupling, which would split Ba 5p and Sn 5p."], "structure": {"cell": {"a": 4.527, "c": 9.941}, "sites": [["Ba", "2g", 0, 0, 0.2391], ["Zn", "1c", "1/3", "2/3", 0], ["Zn", "1f", "2/3", "1/3", 0.5], ["Sn", "1d", "1/3", "2/3", 0.5], ["Si", "1e", "2/3", "1/3", 0]], "relaxed_in": "r²SCAN", "starting_structure": "a calculated one from the Open Quantum Materials Database"}, "values": {"filled_shells": {"Ba 5p": {"electrons_per_atom": 6.0, "centre_eV": -13.87, "lower_mark_eV": -14.0, "upper_mark_eV": -13.7}, "Zn 3d": {"electrons_per_atom": 10.0, "centre_eV": -7.48, "lower_mark_eV": -7.8, "upper_mark_eV": -7.2}, "Sn 5s": {"electrons_per_atom": 1.7, "centre_eV": -7.26, "lower_mark_eV": -8.6, "upper_mark_eV": -3.5}, "Sn 5p": {"electrons_per_atom": 4.2, "centre_eV": -1.8, "lower_mark_eV": -5.0, "upper_mark_eV": -0.7}, "Si 3p": {"electrons_per_atom": 4.2, "centre_eV": -1.8, "lower_mark_eV": -4.8, "upper_mark_eV": -0.8}}, "states_at_the_fermi_level_per_eV_per_atom": 0.22, "mean_states_per_eV_per_atom_in_ranges_from_the_fermi_level": {"−1.5 to 0 eV": 0.59, "−0.3 to 0 eV": 0.15, "0 to 0.3 eV": 0.37, "0 to 1.5 eV": 0.43}, "shares_at_the_fermi_level_percent": {"Ba 5d": 55, "Sn 5p": 23, "Si 3p": 4, "Zn 3d": 1, "the rest": 16}, "states_at_the_fermi_level_per_eV_per_atom_of_its_element": {"Ba 5d": 0.36, "Zn 3d": 0.004, "Sn 5s": 0.004, "Sn 5p": 0.29, "Si 3p": 0.058}}, "ground_state": {"method": "r²SCAN", "program": "our DFT code", "energy_above_hull_meV_per_atom": 23, "magnetic_order": "none"}, "notes_on_the_results": {"notes": ["Within 1.5 eV of the Fermi level the density of states, per eV and atom and averaged over about 0.1 eV, is highest (1.36) at −0.95 eV. It stays above half of that from −1.28 to −0.73 eV. Within 1.5 eV of the Fermi level it is lowest (0.12) at −0.25 eV."]}, "run_times": {"this_property": ["Our DFT code, r²SCAN single point with density of states, 2 runs (6 atoms, 324 k-points, 2,023-point k-mesh for the density of states): 45 to 53 s each on 4 vCPUs (AMD EPYC).", "Of these, the runs added for the analysis of the shells (methods run: r²SCAN) used 3.5 vCPU-minutes.", "Of these, the runs added for the analysis of the Fermi level (methods run: r²SCAN) used 3.0 vCPU-minutes.", "A calculation may also rest on runs that weren't added for it."]}}